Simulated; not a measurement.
{"formula": "Mn7AuN2", "space_group": "P4/mmm", "property": "Mössbauer parameters", "of": {"nucleus": "197Au"}, "method": {"name": "r²SCAN", "program": "dft", "known_error": "Those of linear gold(I) were 11 to 38% too small, and those of square-planar gold(III) up to 1.9 mm/s off, most of all where the measured one is near zero. These runs use the DFT code's usual PAW data, as the ground state did."}, "notes": ["The hyperfine field rests on the calculated magnetic order, leaves out its orbital and dipolar parts, which can be as large, and isn't given as a value. It has hardly been tested at this nucleus, and may be several times off.", "Spin–orbit coupling is left out, which can move the gradients at and beside Au. In our tests it moved some heavy elements' by next to nothing, and Bi's in Bi₂Se₃ by over half.", "The gradients are those of the magnetic state, whose order, uneven filling of the orbitals or slight distortion can give a site a gradient or an asymmetry that the structure's symmetry forbids.", "The line was fitted to shifts from −1.47 to +2.45 mm/s, so one outside that range may be further off.", "The remaining notes are on the crystal's structure and ground state.", "r²SCAN can give a metal moments that are too large, or that the real one lacks, and can choose the wrong order.", "r²SCAN's large moments on Mn made several metals' volumes over 5% too large in our tests."], "values": {"sites": {"Au": {"isomer_shift_mm_per_s": null, "quadrupole_splitting_mm_per_s": -0.01, "Vzz_1e21_V_per_m2": -0.088, "asymmetry": 0, "Vzz_axis": "along c", "contact_hyperfine_field_T": null}}}, "structure": {"cell": {"a": 3.996, "c": 7.992}, "sites": [["Mn", "1a", 0, 0, 0], ["Mn", "1b", 0, 0, 0.5], ["Mn", "1c", 0.5, 0.5, 0], ["Mn", "4i", 0, 0.5, 0.2484], ["Au", "1d", 0.5, 0.5, 0.5], ["N", "2g", 0, 0, 0.2492]], "relaxed_in": "r²SCAN", "starting_structure": "a calculated one, made by putting other elements into a structure from the Materials Project or the Crystallography Open Database and relaxing it with the learned potential PET-OMat"}, "ground_state": {"method": "r²SCAN", "program": "dft", "energy_above_hull_meV_per_atom": 0, "magnetic_order": "ferrimagnetic"}, "notes_on_the_results": {"notes": ["The parameters are for atoms at rest. Velocities are for the γ ray of 77.3 keV. The splitting has the sign of eQVzz, for the ground level's tabulated quadrupole moment Q of +547 mb (Stone, IAEA, INDC(NDS)-0833, 2021).", "At Au the isomer shift comes out as +2.99 mm/s.", "At Au the calculation gives a contact hyperfine field of −307.0 T, counted as positive along the crystal's net spin moment.", "By Löwdin's projections in the DFT code, Au's d orbitals hold 9.66 electrons, and dxy + dx²−y² − (dxz + dyz)/2 − dz² is 0.00, with z along the axis of Vzz. These counts move charge from anions to cations, so they compare only between sites with like neighbours, and to about 0.03 electron. A positive imbalance makes Vzz more positive, but uneven p orbitals, which aren't counted, often outweigh it.", "The isomer shift is against a source in Pt, from the density at the nucleus by a straight line that is fitted to the measured shifts of 12 sites. It misses those by nearly a fifth of their range, so the shift isn't given as a value."]}, "run_times": {"this_property": ["r²SCAN single point with electric field gradients (10 atoms, 3,150 k-points, spin-polarised): 36 s on 16 vCPUs (Intel Xeon).", "r²SCAN single point with electric field gradients on a coarser k-mesh as a check (10 atoms, 1,440 k-points, spin-polarised): 2.8 min on 4 vCPUs (Intel Xeon).", "r²SCAN single point (10 atoms, 648 k-points, spin-polarised): 1.7 min on 4 vCPUs (AMD EPYC).", "Together these used 27 vCPU-minutes."]}}